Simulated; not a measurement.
{"formula": "PbMnO3", "space_group": "Pm-3m", "property": "electric field gradients and quadrupole couplings", "method": {"name": "r²SCAN+U (U = 1.7 eV on Mn)", "program": "dft", "known_error": "In our tests on 74 crystals, none a known magnet or with a U, 83 quadrupole couplings lay typically 10% from the measured ones, but small ones can be far off, and in four salts with nearly degenerate d orbitals Fe's Mössbauer splittings were mostly 1.6 to 3 times too large."}, "notes": ["The gradients are for atoms at rest. Vzz is the tensor's principal value of largest size. A coupling is the size of eQVzz/h, for the isotope's tabulated quadrupole moment Q (Stone, IAEA, INDC(NDS)-0833, 2021).", "Spin–orbit coupling is left out, which can move the gradients at and beside Pb. In our tests it moved some heavy elements' by next to nothing, and Bi's in Bi₂Se₃ by over half.", "The gradients are those of the magnetic state, whose order, uneven filling of the orbitals or slight distortion can give a site a gradient or an asymmetry that the structure's symmetry forbids. Where it makes a site's atoms differ, the largest is given. An NQR line leaves out the hyperfine field of that order, which would split it.", "The remaining notes are on the crystal's structure and ground state.", "r²SCAN+U can choose the wrong magnetic order, or give one to a crystal that really has none."], "caution": "The crystal's structure or ground state is in some doubt; see the notes after the results.", "structure": {"cell": {"a": 3.852}, "sites": [["Pb", "1a", 0, 0, 0], ["Mn", "1b", 0.5, 0.5, 0.5], ["O", "3c", 0, 0.5, 0.5]], "relaxed_in": "r²SCAN+U (U = 1.7 eV on Mn)", "starting_structure": "a calculated one from the Open Quantum Materials Database"}, "values": {"sites": {"Pb": {"Vzz_1e21_V_per_m2": 0.0}, "Mn": {"Vzz_1e21_V_per_m2": 0.0}, "O": {"Vzz_1e21_V_per_m2": 10.2, "asymmetry": 0.0, "Vzz_axis": "along ⟨100⟩ (towards a neighbouring Mn)", "isotope": "17O", "quadrupole_coupling_size_MHz": 6.34, "highest_NQR_line_MHz": 1.9}}}, "ground_state": {"method": "r²SCAN+U", "program": "dft", "energy_above_hull_meV_per_atom": 146, "magnetic_order": "ferromagnetic"}, "notes_on_the_results": {"notes": ["Among the atoms of O, Vzz lies along 3 different directions.", "By Löwdin's projections, O's p orbital along the axis of Vzz holds 1.51 electrons, and the two across it 1.74 each on average. These counts move charge from anions to cations, so they compare only between sites with like neighbours, and to about 0.03 electron. In our tests such counts followed large changes of a gradient, but not always those of about 10%.", "The remaining notes are on the crystal's structure and ground state.", "The crystal lies 146 meV per atom above another structure of this formula, one from Alexandria in space group R-3.", "The electrons with a U may settle in several states, and this is the lowest that a search found in this cell.", "The crystal comes out as a metal with its U, which suits insulators: a U favours moments, and an order of charges or orbitals that would open a gap can be missed."]}, "run_times": {"this_property": ["r²SCAN+U single point with electric field gradients, 2 runs (5 atoms, spin-polarised): 40 s (3,456 k-points) and 58 s (6,912 k-points) on 4 vCPUs (Intel Xeon).", "r²SCAN+U single point (5 atoms, 2,048 k-points, spin-polarised): 16 s on 4 vCPUs (Intel Xeon).", "Together these used 7.6 vCPU-minutes."]}}